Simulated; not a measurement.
{"formula": "NaCo2AlF8", "space_group": "P2/m", "property": "effective masses", "method": {"name": "r²SCAN+U without spin–orbit coupling or phonons, as the bare bands' conductivity masses, averaged over each edge's carriers at 300 K", "program": "The DFT code and BoltzTraP2 26.3.1"}, "notes": ["A carrier's mass is the harmonic mean over directions.", "The distance to the next band is the least at one k-point, among the states within 0.1 eV of the edge.", "The moments are held in their order, which a real crystal may have lost at 300 K. Another order, even of nearly the same energy, can halve or double a heavy mass.", "Values are capped at 50 mₑ. A heavier mass is only rough, and the interpolation's noise can make it far too light.", "These masses can depend strongly on the U, and with the same U two codes differed by a quarter in one of our tests. Real carriers in such a crystal may hop as small polarons, which are left out.", "The remaining notes are on the crystal's structure and ground state.", "In our tests on five chlorides and bromides, the gap in r²SCAN with a U was up to 1.5 eV too narrow. We have tested no fluoride, whose gap may be several eV too narrow.", "r²SCAN+U can choose the wrong magnetic order, or give one to a crystal that really has none.", "With a U, an order of the d orbitals can distort a crystal far more than it really does."], "caution": "Some of these results are doubtful; see the notes after them.", "values": {"electron_mass_mₑ": "over 50", "electron_masses_by_direction_mₑ": {"along c": "over 50", "along b": "over 50", "along a": "over 50"}, "electron_density_of_states_mass_mₑ": "over 50", "distance_to_the_next_conduction_band_of_its_spin_eV": 0.0, "hole_mass_mₑ": "over 50", "hole_masses_by_direction_mₑ": {"at 16° from the normal to the ab plane": 37, "across that direction": "over 50"}, "hole_density_of_states_mass_mₑ": 27, "effective_density_of_valence_states_at_300_K_per_cm3": 3.5e+21, "distance_to_the_next_valence_band_of_its_spin_eV": 0.0}, "structure": {"cell": {"a": 4.647, "b": 6.322, "c": 4.682, "beta": 90.85}, "sites": [["Na", "1a", 0, 0, 0], ["Co", "2l", 0.5, 0.2525, 0.5], ["Al", "1b", 0, 0.5, 0], ["F", "2m", 0.3293, 0, 0.6947], ["F", "2n", 0.2845, 0.5, 0.7202], ["F", "4o", 0.1885, 0.2952, 0.1923]], "relaxed_in": "r²SCAN+U (U = 2.3 eV on Co)", "starting_structure": "a calculated one from the Alexandria database"}, "ground_state": {"method": "r²SCAN+U", "program": "dft", "energy_above_hull_meV_per_atom": 35, "magnetic_order": "antiferromagnetic"}, "notes_on_the_results": {"notes": ["Electrons: 540 mₑ along c, 7900 along b and 15000 along a, with a harmonic mean of 1500. Their density-of-states mass, with all bands and valleys, is 57 mₑ. At the edge's own wavevector, the next band of its spin lies 0.02 eV higher. Among the states within 0.1 eV of the edge, that vertical distance falls to zero.", "Holes: 36.6 mₑ at 16° from the normal to the ab plane and 140 across that direction, with a harmonic mean of 72. Their density-of-states mass, with all bands and valleys, is 27.1 mₑ. At the edge's own wavevector, the next band of its spin lies 0.06 eV lower. Among the states within 0.1 eV of the edge, that vertical distance falls to zero.", "The magnetic cell is twice as large as the crystal's primitive cell. That folds the bands, so the next band can be the same one, brought from another wavevector.", "The interpolation failed our checks on a uniform k-mesh of 216 points, so these masses are from one of 540, with any finer points near the band edges.", "The remaining notes are on the crystal's structure and ground state.", "The crystal's relaxation began in space group Cmmm with 12 atoms in the primitive cell, and didn't keep that symmetry."], "on_the_method": {"known_error": "We have no test on magnets or on bands as narrow as its electrons' and holes', whose masses depend strongly on the functional and the U, and whose real carriers often hop as small polarons."}}, "run_times": {"this_property": ["r²SCAN+U single point with band energies, 10 runs (24 atoms, 128 k-points, spin-polarised): from 13 s (bands at 1 k-point) to 72 s (bands at 320 k-points) on 16 vCPUs, summing to 6.5 min.", "BoltzTraP2, band interpolation and Boltzmann transport, 2 runs (24 atoms, 12 bands): 6 s (65 irreducible k-points) and 6 s (250 irreducible k-points) on 4 vCPUs (Intel Xeon).", "Together these used 1.7 vCPU-hours."]}}